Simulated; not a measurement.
{"formula": "RbK2BiCl6", "space_group": "R3", "property": "relaxed structure and formation energy", "method": {"name": "r²SCAN+rVV10", "program": "dft"}, "notes": ["A learned potential took the relaxation's first steps, and DFT finished it. No distortion of lower symmetry was looked for, except any that an order of spins or orbitals brings, so the crystal may be unstable against one.", "The values with spin–orbit coupling rest on a further run, with no atom moved. All the others leave it out. In our tests on four compounds of Pb, formation energies lay 0.12 eV per atom below measured enthalpies on average without the coupling, and 0.03 below with it.", "The hull is built from a list of measured and predicted phases of these elements, in the same method. Most of those were relaxed by a learned potential and then loosely by DFT, which in a few left the potential's cell as it was.", "Without spin–orbit coupling, which lowers free atoms of Tl, Pb, Bi and Po, the cohesive energy is too high.", "A label such as K1 counts that element's sites, in the structure's order.", "The formation energy is relative to bcc Rb, bcc K, rhombohedral Bi and Cl₂ molecules.", "Without spin–orbit coupling, the gap in r²SCAN+rVV10 of a compound of Pb, Bi or Po can be far wider than the real one, as it is in PbTe and Bi₂Te₃.", "With spin–orbit coupling a gap in r²SCAN+rVV10 is usually too narrow, so it needn't be nearer the real one than the gap without."], "structure": {"cell": {"a": 7.753, "c": 19.614}, "sites": [["Rb", "3a", 0, 0, 0], ["K", "3a", 0, 0, 0.2089], ["K", "3a", 0, 0, 0.7227], ["Bi", "3a", 0, 0, 0.5128], ["Cl", "9b", -0.0026, 0.7286, 0.5998], ["Cl", "9b", 0.0486, 0.3436, 0.1085]], "relaxed_in": "r²SCAN+rVV10", "before_relaxation": {"source": "a calculated one from the Alexandria database", "space_group": "R3", "cell": {"a": 7.852, "c": 20.529}, "sites": [["Rb", "3a", 0, 0, 0], ["K", "3a", 0, 0, 0.2059], ["K", "3a", 0, 0, 0.7178], ["Bi", "3a", 0, 0, 0.5118], ["Cl", "9b", 0.0013, 0.7307, 0.5958], ["Cl", "9b", 0.0514, 0.3491, 0.1086]]}}, "values": {"formation_energy_eV_per_atom": -1.884, "energy_above_hull_meV_per_atom": 45, "cohesive_energy_eV_per_atom": 3.19, "band_gap_eV": 4.65, "gap_is_direct": true, "least_direct_gap_eV": 4.65, "density_g_per_cm3": 2.86, "volume_Å3_per_atom": 34.03, "magnetic_order": "none", "formation_energy_with_spin_orbit_eV_per_atom": -1.839, "band_gap_with_spin_orbit_eV": 3.47, "least_direct_gap_with_spin_orbit_eV": 3.49, "dimensions_of_bonding": 3, "is_polar": true, "nearest_neighbours_Å": {"Bi–Cl": 2.7, "K–Cl": 3.06, "Rb–Cl": 3.16}, "neighbours": {"Rb": "6 Cl (3 at 3.16 and 3 at 3.28 Å) [RbCl₆ octahedron, angles 82 to 104°]", "K1": "6 Cl (3 at 3.06 and 3 at 3.18 Å) [KCl₆ octahedron, angles 73 to 107°]", "K2": "6 Cl (3 at 3.10 and 3 at 3.19 Å) [KCl₆ octahedron, angles 69 to 110°]", "Bi": "6 Cl (3 at 2.70 and 3 at 2.75 Å) [BiCl₆ octahedron, angles 84 to 97°]", "Cl1": "1 Bi at 2.70 Å, 2 K at 3.06 and 3.19 Å and 1 Rb at 3.16 Å", "Cl2": "1 Bi at 2.75 Å, 2 K at 3.10 and 3.18 Å and 1 Rb at 3.28 Å"}, "lowest_mixture_of_other_formulas": [{"formula": "K2BiCl5", "space_group": "Pnma", "share_of_atoms": 0.4, "formation_energy_eV_per_atom": -1.835, "structure_is_from": "Alexandria"}, {"formula": "Rb2BiCl5", "space_group": "Pnma", "share_of_atoms": 0.4, "formation_energy_eV_per_atom": -1.843, "structure_is_from": "Alexandria"}, {"formula": "KCl", "space_group": "Fm-3m", "share_of_atoms": 0.2, "formation_energy_eV_per_atom": -2.288, "structure_is_from": "the Materials Project"}], "energy_above_that_mixture_meV_per_atom": 45}, "notes_on_the_results": {"notes": ["Another structure of this formula, one built by analogy with a form of CsK₂BiCl₆, in space group C2/c, lies 40 meV per atom below the crystal. That structure has a formation energy of −1.924 eV per atom and 29.9 Å³ per atom, and is listed with 40 atoms in its primitive cell. On its own mesh of k-points, that structure's gap is 4.2 eV in r²SCAN+rVV10.", "No moments survive from a start with parallel spins.", "The band gap is direct, at the zone-boundary point k = (0, 0, 1.5). Here k is in the reciprocal axes of the conventional cell."], "on_the_method": {"known_error": "On compounds with a large volume per atom in our tests, it missed measured formation enthalpies by 0.06 eV per atom and volumes by 1.7% on average. Its competing phases and elements may have used any of our builds. Put on one zero, their energies agreed within 0.13 meV per atom in nine of ten, but about one magnetic run in fifty ended in another state."}}, "run_times": {"relaxation_and_ground_state": ["The learned potential PET-MAD, first guess at the structure, which DFT may not use (10 atoms): 17 s on 4 vCPUs (Intel Xeon).", "r²SCAN+rVV10 single point, 3 runs (10 atoms): from 4 s (16 k-points) to 21 s (3×3×3 k-mesh, spin-polarised) on 4 vCPUs, summing to 37 s.", "r²SCAN+rVV10 relaxation (10 atoms, 3×3×3 k-mesh, 6 steps): 12 s on 4 vCPUs (AMD EPYC).", "r²SCAN+rVV10 single point with band energies (10 atoms, 3×3×3 k-mesh, bands at 47 k-points): 10 s on 16 vCPUs (Intel Xeon).", "r²SCAN+rVV10 single point with band energies (10 atoms, 3×3×3 k-mesh, bands at 25 k-points): 8 s on 4 vCPUs (AMD EPYC).", "r²SCAN+rVV10+SOC single point with band energies, 2 runs (10 atoms, 16 k-points): 8 s (bands at 7 k-points) and 9 s (with a search for the band edges over many further k-points) on 16 vCPUs.", "Together these used 12 vCPU-minutes."]}}